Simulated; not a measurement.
{"formula": "Na2NpS3", "space_group": "C2/m", "property": "orbital make-up of the electronic states", "method": {"name": "r²SCAN, with Löwdin's projections of the states", "program": "our DFT code", "known_error": "In our tests on 61 crystals, our DFT code and VASP agreed within 0.05 eV on a centre and 1 point on a share nine times in ten, but another choice of orbitals often changes a share by 10 to 60% of itself, and typically moves a centre by 0.1 eV, or by 0.3 for an early metal's d and 0.7 for a metal's p."}, "notes": ["Our DFT code projects the states on free atoms' orbitals, made orthogonal by Löwdin's method, and our own script averages over energy, so counts and shares are approximate.", "A shell's centre is the mean energy of the middle 80% of its filled states, over all its element's atoms, and its marks are the means around their 10% and 90% points. Its count includes its share of the bonds, so a formally empty shell has one too.", "Energies are from the valence-band top, and states are counted down to −12 eV, or −17 for Np 6d and S 3p. A shell may have gaps between its marks, so its centre is a mean and needn't be a level. Weight in a distant band can pull a mark far out, and the centre too.", "In reality the 5f states of Np are much changed by spin–orbit coupling and by correlation, which are left out, so their figures are only a rough guide.", "The shares of the highest filled and the lowest empty state are means over any states that are degenerate with them. Those within 0.3 eV can differ, since a flatter band nearby can outweigh that state.", "The rest of the states lies in shells that aren't named, such as most elements' outer s, or in no orbital, as between the atoms. Most metals' empty p shells aren't projected on, so their neighbours' counts and shares take in part of that weight.", "The d shell of Np is wide enough to take in part of the neighbours' states, so its weight in the filled states can be too high.", "The remaining notes are on the crystal's structure and ground state.", "A partly filled 5f shell has several states in r²SCAN, and a calculation can end in one that is up to 0.1 eV per atom above the lowest, with another gap and another ranking of the magnetic orders.", "The ground state's moments on neptunium are the spins alone, without the orbital moments that spin–orbit coupling brings. The real moments on neptunium, and their order, may be quite different, or they may vanish.", "r²SCAN puts the filled 5f levels of neptunium too high and the empty ones too low, so the real gap may be much wider than r²SCAN's.", "With spin–orbit coupling a gap in r²SCAN is usually too narrow, so it needn't be nearer the real one than the gap without.", "r²SCAN can choose the wrong magnetic order, or give one to a crystal that really has none."], "structure": {"cell": {"a": 6.984, "b": 12.092, "c": 6.975, "beta": 109.63}, "sites": [["Na", "2a", 0, 0, 0], ["Na", "2d", 0, 0.5, 0.5], ["Na", "4g", 0, 0.3402, 0], ["Np", "4h", 0, 0.1673, 0.5], ["S", "4i", 0.2218, 0, 0.7306], ["S", "8j", 0.2448, 0.1781, 0.2711]], "relaxed_in": "r²SCAN", "starting_structure": "a calculated one from the Alexandria database"}, "values": {"filled_shells": {"Np 6d": {"electrons_per_atom": 2.3, "centre_eV": null, "lower_mark_eV": null, "upper_mark_eV": -1.6}, "Np 5f": {"electrons_per_atom": 3.9, "centre_eV": -0.69, "lower_mark_eV": -1.9, "upper_mark_eV": -0.1}, "S 3p": {"electrons_per_atom": 4.8, "centre_eV": -1.88, "lower_mark_eV": -3.0, "upper_mark_eV": -0.9}}, "shares_within_0.3_eV_of_the_valence_band_top_percent": {"Np 5f": 71, "S 3p": 26, "Np 6d": 1, "the rest": 1}, "shares_within_0.3_eV_of_the_conduction_band_bottom_percent": {"Np 5f": 87, "S 3p": 7, "Np 6d": 4, "the rest": 3}, "shares_of_the_highest_filled_state_percent": {"Np 5f": 66, "S 3p": 32, "Np 6d": 1, "the rest": 1}, "shares_of_the_lowest_empty_state_percent": {"Np 5f": 90, "S 3p": 5, "Np 6d": 2, "the rest": 3}}, "ground_state": {"method": "r²SCAN", "program": "our DFT code", "energy_above_hull_meV_per_atom": 0, "magnetic_order": "antiferromagnetic"}, "notes_on_the_results": {"notes": ["Part of Np 6d lies far down, among the s bands, which pull its lower mark down to −11.7 eV, and can pull its centre too, which comes out at −3.94 eV, so neither is given as a value."]}, "run_times": {"this_property": ["Our DFT code, r²SCAN single point with density of states (24 atoms, 36 k-points, 392-point k-mesh for the density of states, spin-polarised): 5.0 min on 16 vCPUs (Intel Xeon)."]}}